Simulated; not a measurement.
{"formula": "CuI", "space_group": "F-43m", "property": "relaxed structure and ground state", "method": {"name": "B3LYP", "program": "dft", "in_general": "The crystal is relaxed with density functional theory in a plane-wave PAW code, using B3LYP, a hybrid functional that was fitted to molecules, with a fifth of exact exchange, with spin. DFT starts from a learned potential's guess (PET-MAD or PET-OMat) where that lies near the starting structure, and from the starting structure too where the guess goes far. A few collinear magnetic orders are tried wherever a moment survives, and the relaxation keeps the starting symmetry unless such an order lowers it. All this is at 0 K, for perfectly ordered crystals, without zero-point energy, spin–orbit coupling, a Hubbard U or long-range dispersion forces. Here r²SCAN relaxes each crystal first and searches its magnetic orders. B3LYP then relaxes it again on a coarser k-mesh, and its energy is corrected to the usual mesh by the change that r²SCAN shows between the two. In HSE06, where we tested it, that leaves an error of about 2 meV per atom in an insulator, and up to 20 in a metal. Where both functionals give a crystal no moments and a gap of over 0.15 eV, and r²SCAN shows that the coarser mesh displaces its structure, that is corrected in the same way.", "caveats": ["Spin–orbit coupling, which is left out, may narrow this gap. In our tests on 207 iodides, pooled over methods from PBE and r²SCAN to hybrids and G₀W₀, it took 0.2 eV off the gap in the median, and up to 0.5."]}, "values": {"volume_Å3_per_atom": 30.12, "density_g_per_cm3": 5.25, "formation_energy_eV_per_atom": -0.408, "band_gap_eV": 2.74, "least_direct_gap_eV": 2.74, "magnetic_order": "none"}, "structure": {"cell": {"a": 6.223}, "sites": [["Cu", "4a", 0, 0, 0], ["I", "4c", 0.25, 0.25, 0.25]], "relaxed_in": "B3LYP", "starting_structure": "a measured one from the Crystallography Open Database", "before_relaxation": {"space_group": "F-43m", "cell": {"a": 6.054}, "sites": [["Cu", "4a", 0, 0, 0], ["I", "4c", 0.25, 0.25, 0.25]]}}, "measured": ["Measured at an unlisted temperature: a = 6.054 Å (Hull and Keen, Physical Review B, 1994; COD 9013920). The relaxed volume is 8.6% larger."], "notes_on_the_results": {"notes": ["Relaxed CuI: space group F-43m, 2 atoms in the primitive cell, 30.12 Å³ per atom, 5.25 g/cm³", "Neighbours: Cu has 4 I at 2.69 Å [CuI₄ tetrahedron]. I has 4 Cu at 2.69 Å.", "Formation energy: −0.408 eV per atom, from fcc Cu (space group Fm-3m) and solid I₂ (space group Cmce).", "Magnetism: no moments.", "r²SCAN had relaxed the crystal to 27.31 Å³ per atom.", "Band gap (B3LYP): 2.74 eV, direct, at Γ. Spin–orbit coupling, which is left out, may narrow this gap. In our tests on 207 iodides, pooled over methods from PBE and r²SCAN to hybrids and G₀W₀, it took 0.2 eV off the gap in the median, and up to 0.5. On this structure r²SCAN's gap is 1.40 eV, and direct."]}, "run_times": {"this_calculation": ["r²SCAN single point, 4 runs (2 atoms): from 1 s (5×5×5 k-mesh) to 4 s (6×6×6 k-mesh, spin-polarised) on 4 vCPUs, summing to 9 s.", "r²SCAN relaxation (2 atoms, 6×6×6 k-mesh, 3 steps): 5 s on 4 vCPUs (Intel Xeon 6975P-C).", "B3LYP relaxation (2 atoms, 5×5×5 k-mesh, 4 steps): 40 s on 16 vCPUs (Intel Xeon).", "r²SCAN single point with band energies, 2 runs (2 atoms, 5×5×5 k-mesh): 1 s (bands at 2 k-points) and 3 s (bands at 45 k-points) on 4 vCPUs (Intel Xeon 6975P-C).", "B3LYP single point (2 atoms, 6×6×6 k-mesh): 6 s on 16 vCPUs (Intel Xeon).", "Together these used 13 vCPU-minutes."]}}